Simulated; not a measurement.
{"title": "The residual resistivity of NiAl (CsCl type) with Cl on sites of Ni, 6.1 for each 100 of all its sites, which is 12% of its Ni sites", "composition, at.%": {"Ni": 43.9, "Al": 50.0, "Cl": 6.1}, "the perfect crystal": "NiAl (CsCl type), Pm-3m (221)", "series": ["The residual resistivity of NiAl (CsCl type) with Cl on sites of Ni", "The residual resistivity of NiAl (CsCl type) with defects, about 6 for each 100 of all the crystal's sites", "The residual resistivity of aluminides with Cl on sites of the other element, about 6 for each 100 of all the crystal's sites"], "method": "The Kubo–Greenwood formula, summed by our own script on the levels and velocities of plane-wave PAW DFT in VASP 6.6.1, in r²SCAN, PBEsol and LDA, all on structures that PBEsol relaxed at 400 eV on 2×2×2 k-points. Each method has one self-consistent run on each cell, on 8 other inequivalent k-points, at 400 eV, with a Gaussian smearing of 0.1 eV and the PBE PAW datasets Al, Cl and Ni. These cells have no spin, since PBEsol, begun with parallel moments, had kept none over 0.15 μB by the end of its relaxation, though its iterations can lose weak ones. A periodic cell conducts perfectly by itself, so each one's conductivity, as a mean over directions, was summed with an added scattering rate η of 0.1 to 0.5 eV (a Lorentzian's half width), and fitted to 1/(ρ + aη) + cη. The result is the cells' mean ρ, and the extrapolation is our own. The atoms are at rest, so it leaves out phonons, as well as grain boundaries, surfaces, spin–orbit coupling and localisation beyond the cell.", "structures found by": "Three supercells of different shapes each had 106 Ni and 106 Al sites. In each, 13 random Ni atoms were replaced by Cl. Each cell was shaken and relaxed on the learned potential PET-MAD, and PBEsol then relaxed its atoms and its cell. The disorder is frozen in, and wasn't annealed. We didn't calculate whether the crystal would hold so much, or would hold it in this form, so a real film may instead have other defects, clusters or a second phase.", "our tests": "We compared about 680 of our results with about 3 defects for each 100 sites, in PBEsol, with the dilute limit by another method and program, which they needn't match exactly. In hosts with ample carriers, about 530 defects with no spin gave a median of 0.99 times that limit, with four fifths between 0.78 and 1.22 times, and all between 0.3 and 2.5. Another 70 weak scatterers, whose limit is under 5 µΩ·cm, gave 0.8 to 2.3 times, and 34 that were run with spin 0.2 to 1.9. In semimetals and other hosts with few carriers, 46 gave 0.1 to 3.3 times. That leaves out the cases that we call unresolved and ten whose guests lay in another place, and no larger amount was compared. The functionals share these errors, so their spread is no bound on them.", "lab check": "This method narrowly passed its lab check on crystals. r²SCAN (or PBEsol, for three with moments) was off by a factor of 1.32 on average, where our limit for passing is 1.35, against the measured residual resistivities of 21 crystals with 2 to 26% of vacancies or solutes. It gave 0.6 to 1.3 times the measured value, but 3.5 times for one nitride whose perfect crystal is unstable. It put in the right order all ten pairs that differ only in amount, and whose measured values differ by over 20%. None had interstitials or exchanged atoms, and none was of NiAl, TiN, Ru, Mo, Rh or Ir.", "doubts": ["Some of these results are doubtful; see the notes after them."], "results": {"r²SCAN": {"the residual resistivity, in µΩ·cm": 101, "the same from each cell alone, µΩ·cm": [105, 105, 94.9], "the same from η of 0.2 to 0.6 eV, µΩ·cm": 102, "the same for the perfect crystal, which should give zero, µΩ·cm": 0.3, "states at the Fermi level, per eV and atom": 0.32, "the perfect crystal's states there": 0.38}, "PBEsol": {"the residual resistivity, in µΩ·cm": 96.0, "the same from each cell alone, µΩ·cm": [99.0, 99.5, 89.5], "the same from η of 0.2 to 0.6 eV, µΩ·cm": 96.4, "the same for the perfect crystal, which should give zero, µΩ·cm": 0.3, "states at the Fermi level, per eV and atom": 0.34, "the perfect crystal's states there": 0.39}, "LDA": {"the residual resistivity, in µΩ·cm": 94.5, "the same from each cell alone, µΩ·cm": [97.3, 98.2, 88.2], "the same from η of 0.2 to 0.6 eV, µΩ·cm": 95.0, "the same for the perfect crystal, which should give zero, µΩ·cm": 0.3, "states at the Fermi level, per eV and atom": 0.34, "the perfect crystal's states there": 0.39}}, "the methods' range, as % of their mean": 7, "the resistivity over the number of defects for each 100 of all the sites, µΩ·cm": {"r²SCAN": 16, "PBEsol": 16, "LDA": 15}, "each element's rough share of the states at the Fermi level within the atoms' spheres, in r²SCAN, %": {"Ni": 87, "Al": 11, "Cl": 2}, "the relaxed cells, in PBEsol": {"density, g/cm³": 5.5, "the perfect crystal's density, g/cm³": 6.1, "swelling over the perfect crystal with as many sites, % by volume (unsure by 0.5 points or more)": 7.1, "the largest principal strain of any cell against the perfect crystal, at equal volumes, % (unsure by up to 2 points)": 2.1, "rms move of the atoms from their sites, Å": 0.28, "shortest and typical distance from an atom of the first element to the nearest of the second, Å": {"Cl–Cl": [2.7, 2.88], "Cl–Ni": [2.17, 2.41], "Cl–Al": [2.24, 2.35], "Ni–Ni": [2.51, 2.76], "Ni–Al": [2.26, 2.41], "Al–Al": [2.52, 2.77]}}, "the first cell": {"vectors, Å": [[0.03, -11.755, 5.789], [2.922, -5.873, -11.555], [14.696, 2.915, 2.921]], "atoms, Å": [["Al", 4.36, -10.24, -7.2], ["Al", 4.4, -16.21, -4.27], ["Al", 4.34, -13.12, -4.29], ["Al", 4.36, -13.12, -1.48], ["Al", 4.37, -10.25, -4.32], ["Al", 4.52, -10.35, -1.53], ["Al", 4.39, -10.28, 1.37], ["Al", 4.16, -10.84, 4.26], ["Al", 4.37, -7.33, -7.23], ["Al", 4.35, -7.42, -4.37], ["Al", 4.75, -7.2, -1.66], ["Al", 4.79, -7.55, 1.7], ["Al", 4.35, -6.87, 4.27], ["Al", 4.13, -4.58, -7.37], ["Al", 4.15, -4.35, -4.23], ["Al", 4.44, -4.49, -1.38], ["Al", 4.54, -4.34, 1.58], ["Al", 7.33, -10.15, -7.24], ["Al", 4.22, -13.21, 1.57], ["Al", 4.4, -1.66, -1.34], ["Al", 4.5, -1.54, 1.53], ["Al", 7.48, -16.3, -4.24], ["Al", 7.41, -13.19, -4.41], ["Al", 7.43, -13.17, -1.43], ["Al", 7.36, -10.2, -4.39], ["Al", 7.36, -10.17, -1.42], ["Al", 7.21, -10.11, 1.58], ["Al", 7.51, -10.44, 4.35], ["Al", 7.35, -7.39, -7.25], ["Al", 7.45, -7.43, -4.28], ["Al", 7.45, -7.33, -1.44], ["Al", 7.51, -7.32, 1.51], ["Al", 7.5, -7.24, 4.38], ["Al", 10.47, -13.19, -4.4], ["Al", 7.58, -4.51, -7.33], ["Al", 7.72, -4.2, -4.12], ["Al", 7.28, -4.55, -1.32], ["Al", 7.46, -4.41, 1.48], ["Al", 10.38, -10.21, -7.21], ["Al", 7.04, -13.4, 1.26], ["Al", 7.14, -1.49, -1.28], ["Al", 7.38, -1.54, 1.46], ["Al", 10.39, -7.38, -7.18], ["Al", 7.39, 1.32, 1.45], ["Al", 10.45, -13.34, -1.39], ["Al", 10.34, -10.16, -4.37], ["Al", 10.33, -10.17, -1.4], ["Al", 10.35, -10.21, 1.46], ["Al", 10.34, -10.38, 4.35], ["Al", 10.36, -7.37, -4.31], ["Al", 10.32, -7.37, -1.4], ["Al", 10.3, -7.34, 1.46], ["Al", 10.29, -7.32, 4.36], ["Al", 13.17, -13.17, -4.42], ["Al", 10.38, -4.46, -7.25], ["Al", 10.43, -4.46, -4.35], ["Al", 10.4, -4.54, -1.41], ["Al", 10.33, -4.44, 1.47], ["Al", 10.32, -4.41, 4.37], ["Al", 10.57, -1.58, -4.43], ["Al", 10.56, -1.37, -1.3], ["Al", 10.29, -1.53, 1.44], ["Al", 13.24, -7.38, -7.19], ["Al", 10.22, 1.39, 1.38], ["Al", 13.15, -13.06, -1.27], ["Al", 13.25, -10.24, -4.3], ["Al", 13.22, -10.26, -1.44], ["Al", 13.13, -10.41, 1.33], ["Al", 13.18, -10.38, 4.45], ["Al", 13.25, -7.33, -4.3], ["Al", 13.18, -7.34, -1.44], ["Al", 13.14, -7.34, 1.43], ["Al", 13.2, -7.46, 4.27], ["Al", 13.15, -7.43, 7.36], ["Al", 13.15, -4.57, -7.18], ["Al", 13.28, -4.47, -4.27], ["Al", 13.27, -4.45, -1.39], ["Al", 13.14, -4.44, 1.42], ["Al", 13.05, -4.31, 4.25], ["Al", 16.08, -10.09, -4.16], ["Al", 13.29, -1.5, -4.32], ["Al", 13.27, -1.48, -1.39], ["Al", 13.12, -1.6, 1.42], ["Al", 13.17, -1.48, 4.36], ["Al", 13.13, 1.55, 1.52], ["Al", 16.15, -4.5, -7.26], ["Al", 16.24, -13.16, -1.29], ["Al", 16.17, -10.24, -1.38], ["Al", 16.27, -10.39, 1.35], ["Al", 1.51, -13.31, 1.55], ["Al", 16.12, -7.31, -4.28], ["Al", 16.18, -7.34, -1.44], ["Al", 1.4, -10.31, -1.48], ["Al", 1.33, -10.16, 1.26], ["Al", 1.38, -10.21, 4.29], ["Al", 16.11, -4.44, -4.26], ["Al", 16.12, -4.45, -1.4], ["Al", 1.25, -7.33, -1.58], ["Al", 1.18, -7.41, 1.53], ["Al", 4.36, -13.21, -7.12], ["Al", 16.11, -1.52, -4.33], ["Al", 1.42, -4.4, -4.28], ["Al", 1.62, -4.65, -1.34], ["Al", 1.34, -4.32, 1.45], ["Al", 1.66, -1.26, -1.51], ["Al", 4.37, -7.34, -10.03], ["Cl", 3.11, -8.55, -0.58], ["Cl", 3.19, -6.15, 0.73], ["Cl", 6.11, -14.83, -5.63], ["Cl", 5.32, -8.91, 3.98], ["Cl", 6.18, -5.67, -5.31], ["Cl", 5.72, -3.13, -6.25], ["Cl", 8.9, -11.92, -2.86], ["Cl", 8.78, -12.16, 2.26], ["Cl", 8.88, -2.81, -2.31], ["Cl", 14.37, -14.54, -2.61], ["Cl", 14.64, -9.2, 2.7], ["Cl", 14.12, -5.73, 5.91], ["Cl", 14.82, 0.03, 2.38], ["Ni", 17.56, -8.63, -5.78], ["Ni", 3.01, -17.45, -5.77], ["Ni", 2.85, -14.67, -5.62], ["Ni", 3.1, -14.64, -2.91], ["Ni", 2.97, -11.76, -5.77], ["Ni", 2.86, -11.64, -2.82], ["Ni", 3.03, -11.84, -0.03], ["Ni", 2.69, -11.44, 2.58], ["Ni", 2.87, -8.78, -8.6], ["Ni", 2.92, -8.79, -5.83], ["Ni", 2.91, -8.8, -2.97], ["Ni", 2.82, -8.76, 2.81], ["Ni", 2.73, -6.04, -8.77], ["Ni", 2.82, -5.82, -5.73], ["Ni", 2.97, -6.0, -2.92], ["Ni", 2.63, -5.96, 2.98], ["Ni", 2.74, -2.93, -5.82], ["Ni", 2.88, -3.06, -2.68], ["Ni", 3.04, -2.96, 0.13], ["Ni", 2.96, -0.24, 0.22], ["Ni", 6.02, -14.61, -2.84], ["Ni", 5.89, -11.58, -5.7], ["Ni", 5.87, -11.83, -2.94], ["Ni", 5.95, -11.59, 0.0], ["Ni", 5.81, -11.95, 2.88], ["Ni", 5.8, -8.83, -8.7], ["Ni", 5.83, -8.84, -5.79], ["Ni", 5.96, -8.86, -2.92], ["Ni", 6.03, -8.73, -0.03], ["Ni", 6.23, -8.82, 6.01], ["Ni", 5.89, -5.82, -8.66], ["Ni", 5.98, -5.59, -3.02], ["Ni", 6.03, -5.99, 0.16], ["Ni", 6.05, -5.77, 2.92], ["Ni", 5.74, -2.95, -2.86], ["Ni", 5.9, -3.08, 0.04], ["Ni", 6.02, -2.95, 2.95], ["Ni", 5.78, 0.01, -0.01], ["Ni", 8.84, -14.77, -2.92], ["Ni", 8.87, -11.65, -5.91], ["Ni", 8.77, -11.63, 0.05], ["Ni", 8.82, -8.78, -5.78], ["Ni", 8.89, -8.74, -2.87], ["Ni", 8.83, -8.86, 0.07], ["Ni", 8.87, -8.8, 2.97], ["Ni", 8.9, -8.92, 5.75], ["Ni", 8.94, -6.04, -8.6], ["Ni", 9.03, -5.88, -5.77], ["Ni", 8.9, -5.98, -2.9], ["Ni", 8.88, -5.86, -0.01], ["Ni", 8.92, -5.87, 2.92], ["Ni", 8.94, -2.97, -5.88], ["Ni", 8.85, -2.97, 0.08], ["Ni", 8.93, -2.95, 2.92], ["Ni", 8.84, -0.16, 0.01], ["Ni", 11.64, -14.71, -2.98], ["Ni", 11.73, -11.58, -5.71], ["Ni", 11.92, -11.76, -2.88], ["Ni", 11.58, -11.67, -0.06], ["Ni", 11.93, -11.79, 2.9], ["Ni", 11.85, -8.77, -5.75], ["Ni", 11.74, -8.85, -2.87], ["Ni", 11.82, -8.78, 0.06], ["Ni", 11.61, -8.87, 2.94], ["Ni", 11.78, -8.78, 5.69], ["Ni", 11.8, -5.91, -8.71], ["Ni", 11.8, -5.96, -5.73], ["Ni", 11.78, -5.88, -2.87], ["Ni", 11.76, -5.92, 0.02], ["Ni", 11.79, -5.95, 2.95], ["Ni", 11.69, -5.92, 5.85], ["Ni", 11.89, -3.08, -5.77], ["Ni", 11.93, -2.93, -2.84], ["Ni", 11.73, -3.06, -0.05], ["Ni", 11.72, -2.87, 2.88], ["Ni", 11.82, 0.05, 0.2], ["Ni", 11.66, -0.09, 2.89], ["Ni", 14.74, -11.62, -2.85], ["Ni", 14.73, -11.74, 0.01], ["Ni", 14.71, -11.88, 2.9], ["Ni", 14.71, -8.81, -5.71], ["Ni", 14.62, -8.74, -2.83], ["Ni", 14.66, -8.82, -0.11], ["Ni", 14.66, -8.93, 5.92], ["Ni", 14.69, -5.84, -5.82], ["Ni", 14.68, -5.92, -2.8], ["Ni", 14.67, -6.01, 0.05], ["Ni", 14.55, -5.86, 2.79], ["Ni", 14.66, -2.99, -5.66], ["Ni", 14.71, -2.98, -2.8], ["Ni", 14.65, -2.86, 0.05], ["Ni", 14.6, -3.1, 2.91], ["Ni", 14.69, 0.01, 0.0]]}, "notes_on_the_results": {"doubts": ["In the relaxation up to 12 of a cell's atoms on sites moved by over 0.6 Å, so many of its defects may have changed their form, and the name says only how they began."]}, "run_times": ["relaxations with the learned potential PET-MAD, and not DFT, 4 runs (212 atoms): 32 to 100 s each on 4 vCPUs (AMD EPYC).", "PBEsol test for moments, in VASP, 4 runs (212 atoms): 1,348 to 2,831 s each on 32 vCPUs (AMD EPYC).", "PBEsol relaxation, in VASP, 7 runs (212 atoms): 535 to 9,829 s each on 32 vCPUs (AMD EPYC, Intel Xeon).", "r²SCAN single point with optical matrix elements, in VASP, 6 runs (212 atoms): 2,941 to 5,119 s each on 32 vCPUs (AMD EPYC, Intel Xeon).", "PBEsol single point with optical matrix elements, in VASP, 6 runs (212 atoms): 1,571 to 4,400 s each on 32 vCPUs (AMD EPYC).", "LDA single point with optical matrix elements, in VASP, 6 runs (212 atoms): 1,443 to 3,003 s each on 32 vCPUs (AMD EPYC, Intel Xeon)."]}